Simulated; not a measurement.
{"formula": "SrAl2Ge2", "space_group": "P-3m1", "property": "core-level binding energy in X-ray photoemission", "of": {"line": "Ge 3d5/2"}, "method": {"name": "HSE06 without the valence electrons' spin–orbit coupling, with a core electron lifted to the Fermi level on one atom in a supercell of 45 atoms, and the valence electrons relaxed (ΔSCF)", "program": "dft", "known_error": "In our tests without moments, this calculation in HSE06 put 15 measured lines of elements past Ti too low by 0.4 to 2.8 eV, so only differences between one element's crystals should be set against measurements."}, "notes": ["The energies are the calculation's own, with no measured line to set their scale. In the supercell, the DFT code's search for a lower state of the electrons was off. Satellites, vibrations and surfaces are left out."], "caution": "Some of these results are doubtful; see the notes after them.", "values": {"binding_energy_from_the_fermi_level_eV": 28.34, "counted_from": "the Fermi level"}, "structure": {"cell": {"a": 4.226, "c": 7.472}, "sites": [["Sr", "1a", 0, 0, 0], ["Al", "2d", "1/3", "2/3", 0.3762], ["Ge", "2d", "1/3", "2/3", 0.7265]], "relaxed_in": "r²SCAN", "starting_structure": "a calculated one from the Materials Project"}, "ground_state": {"method": "r²SCAN", "program": "dft", "energy_above_hull_meV_per_atom": 0, "magnetic_order": "none"}, "notes_on_the_results": {"notes": ["The crystal has few states at the Fermi level, so the lifted electron may raise that level in the supercell, and the energy with it. In r²SCAN such crystals' lines lay up to 0.8 eV above those with the electron taken out.", "The same calculation in plain r²SCAN gives 29.17 eV. Part of that difference is the core's own, and alike in all of the element's crystals.", "The remaining notes are on the crystal's structure and ground state.", "Learned potentials relaxed some other structures of this formula and put them higher, and DFT didn't calculate them, so one may still be lower.", "The ground state's bands, in r²SCAN, touch or overlap only slightly, and that functional can close a real gap."]}, "run_times": {"this_property": ["HSE06 single point (5 atoms, 243 k-points): 41 s on 16 vCPUs (AMD EPYC).", "HSE06 ΔSCF core-level binding energy from a ground state and a spin-polarised core-hole run (45 atoms, 3×3×3 k-mesh): 28 min on 32 vCPUs (AMD EPYC).", "r²SCAN single point (5 atoms, 243 k-points): 5 s on 4 vCPUs (AMD EPYC).", "r²SCAN ΔSCF core-level binding energy from a ground state and a spin-polarised core-hole run (45 atoms, 3×3×3 k-mesh): 70 s on 16 vCPUs (AMD EPYC).", "Together these used 15 vCPU-hours."]}}